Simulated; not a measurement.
{"material": "amorphous SiO₂/largely crystalline HfO₂ with an oxide layer of 50% Ta and 50% Zr, at 10.9×10¹⁴ cations/cm²", "family": "thinner and thicker dipole layers between amorphous silica and largely crystalline hafnia", "design": {"dopant": "Ta", "codopant": "Zr", "share": 50, "cations": 12}, "added_cations_1e14_per_cm2": {"Ta": 5.44, "Zr": 5.44}, "method": "Learned potentials made this structure. NEP89 quenched the two films, and PET-MAD relaxed them, and then, with every mass set to 25 u, melted the middle of the stack at 5000 K, held it at 3200 K for 4.5 ps, cooled it to 1400 K in 9 ps and then to 100 K, and relaxed it. r²SCAN at 500 eV (PAW, Γ point, dipole correction) then relaxed it for up to 12 steps, towards 0.12 eV/Å. Atoms tagged 0 stayed where the potentials put them, and those tagged 2 moved as one body. The undoped stacks' and crystalline oxides' values were calculated beforehand in the DFT code, with the same PAW files. A threshold shift is the vacuum step of a blank, which is the same stack with a layer of HfO₂, less this stack's. The blank's layer has as many cations as this one. What HSE06 adds to the blank is taken from a blank with eight. No cell was tested for whether bonds still join the silica to the hafnia.", "check_against_measurements": "At this dose the method failed its check. With La, Al and Y, mean shifts from the blank were 0.37 V off, where predicting no shift gives 0.29, though the three came out in the measured order. From the stack with no layer, which wasn't the check's zero, they were 0.20 V off. The measured values were interpolated or scaled from other doses, and the other elements and quantities are unchecked at this one. Measured with Ta alone, in other stacks: about +0.1 V from a cap of unknown dose (Sato et al., VLSI Symposium 2008). No measured shift was compared for Zr.", "limits": "There is no silicon channel, gate metal or fixed charge, and the layer was put at the interface by hand. The potentials have no explicit long-range electrostatics. PET-MAD's energies favour large dipoles more than r²SCAN's do, so it probably exaggerates differences between layers. The slab's free faces can set its gap. The melt's height is fixed by an assumed volume for each oxide, which the added thickness mostly repeats.", "note": "This is one small glass. Its step scatters from glass to glass by 0.6 to 1.2 V, depending on the layer, so only the mean of many is a prediction. A state's shares are as the DFT code divides it among the atoms, and another division would give other shares.", "zero_of_the_shifts": "The blank only adds HfO₂ to HfO₂, which should shift nothing, yet its vacuum step lies 0.41 ± 0.05 V from that of the stack with no layer, for an unknown cause. So the zero of these shifts is unsure by about that much, and those from the blank were mostly more negative than the measured ones. This layer's mean shift is negative from the blank and positive from the stack with no layer, so the calculation doesn't show which way it moves a threshold.", "threshold_shift_of_all_cells_V": {"mean": -0.177, "standard_error": 0.065, "cells": 128, "mean_from_the_stack_with_no_layer": 0.232}, "r2SCAN": {"vacuum_step_hafnia_less_silica_eV": -1.272, "slab_gap_eV": 3.668, "highest_filled_state_shares": {"O": 0.95, "Si": 0.0, "Hf": 0.04, "Ta": 0.0, "Zr": 0.01}, "lowest_empty_state_shares": {"O": 0.36, "Si": 0.0, "Hf": 0.03, "Ta": 0.56, "Zr": 0.04}, "threshold_shift_V": 0.187, "largest_force_left_eV_per_angstrom": 0.065, "dopants": {"Ta": {"effective_coordination_number": 4.91, "oxygen_bond_angstrom": 1.936, "share_of_its_oxygens_on_Si": 0.21, "share_of_its_oxygens_on_Hf": 0.38}, "Zr": {"effective_coordination_number": 4.94, "oxygen_bond_angstrom": 2.051, "share_of_its_oxygens_on_Si": 0.12, "share_of_its_oxygens_on_Hf": 0.58}}, "Si_O_Si_bridges": 44, "oxygens_on_one_Si": 8, "O_O_bonds": 0}, "structure_from_the_learned_potentials": {"cell_angstrom": [10.5, 10.5, 31.0], "elements": "O O O Si O O Si O O Si Si Si O O Si Si O Si O Si O Si Si Si O O Si O Si O O O Si Si O O Si O O Si O O Si O O O O O O O O O O Si O Si Si O O Si O O O O O O O O Si O O O O O O O Hf Hf Hf Hf Hf Hf O Hf O Hf O O O O Hf O Hf O O O Hf O O Hf O O O O O O Hf Hf O O O O Hf Hf O O O O O O O O O O Hf O O O O O Hf Hf Hf Hf O Hf O Hf O O O O O Hf O O Ta O Zr O Zr O Ta O Ta O O O O O O O Zr O Ta O O O Zr Zr O O Ta O Ta O O O Zr O O O O", "tags": "100100001000001110111101111100100010100001000010111100110001100001110101211222212111111212221122221122111111212121212111212221212211222212121221111111111111111111111111111111111111111", "positions_angstrom": [[1.097, 8.736, 14.541], [1.394, 6.51, 7.476], [8.62, 4.161, 5.218], [0.671, 6.617, 10.942], [8.257, 10.079, 8.758], [5.277, 7.773, 5.69], [3.845, 8.242, 6.258], [9.301, 0.424, 6.657], [5.094, 8.212, 10.338], [4.896, 7.31, 8.969], [1.675, 0.043, 8.844], [8.517, 4.153, 8.346], [9.757, 8.275, 7.39], [2.667, 0.768, 7.807], [8.441, 10.346, 10.391], [7.196, 2.48, 11.084], [6.379, 3.271, 12.229], [6.628, 7.547, 6.544], [4.442, 5.86, 9.532], [0.851, 0.796, 11.415], [3.928, 2.076, 9.851], [7.856, 8.591, 12.746], [4.367, 3.67, 6.261], [5.174, 7.894, 11.939], [9.871, 0.41, 10.902], [0.046, 5.158, 11.266], [9.002, 4.632, 11.186], [7.106, 9.773, 13.546], [2.022, 5.938, 6.093], [6.277, 7.185, 8.111], [8.226, 8.952, 11.216], [3.202, 4.806, 6.127], [3.911, 0.792, 6.796], [8.727, 9.536, 7.308], [6.455, 2.751, 9.629], [3.847, 7.892, 7.862], [0.161, 7.767, 13.6], [3.892, 2.138, 5.838], [4.679, 3.568, 7.85], [0.535, 7.675, 8.196], [0.061, 2.708, 6.387], [8.194, 5.344, 12.346], [7.195, 4.681, 5.889], [7.486, 8.92, 6.476], [1.434, 8.998, 8.44], [0.747, 5.16, 5.376], [9.089, 8.171, 13.69], [3.81, 9.864, 6.016], [10.478, 7.133, 9.594], [7.321, 0.853, 11.01], [4.531, 6.349, 12.112], [1.461, 2.302, 11.145], [7.202, 4.192, 7.427], [10.064, 4.243, 6.038], [6.259, 5.454, 18.109], [3.603, 5.662, 10.9], [5.148, 2.332, 8.779], [7.341, 6.294, 5.828], [0.371, 0.977, 8.643], [3.083, 2.561, 11.133], [1.912, 10.461, 10.459], [2.702, 7.331, 5.504], [9.688, 4.899, 7.489], [8.979, 2.593, 8.463], [5.714, 4.137, 5.411], [0.511, 7.804, 12.028], [3.313, 4.163, 11.292], [8.379, 4.98, 9.71], [9.943, 1.676, 7.511], [2.265, 6.505, 10.735], [5.21, 1.019, 7.792], [0.839, 0.506, 13.03], [9.92, 0.773, 25.782], [10.03, 4.35, 22.014], [9.888, 9.424, 22.132], [1.171, 3.166, 23.766], [2.923, 4.583, 24.247], [1.17, 1.921, 25.354], [8.176, 7.165, 25.357], [0.589, 0.037, 18.362], [6.422, 4.584, 24.246], [8.352, 2.856, 21.726], [6.428, 9.522, 22.138], [6.45, 5.433, 20.423], [2.556, 1.281, 15.129], [4.658, 8.07, 21.697], [1.647, 3.819, 19.924], [8.182, 8.415, 23.774], [10.346, 1.425, 15.82], [1.172, 5.694, 23.966], [9.923, 9.83, 24.26], [1.174, 8.415, 23.773], [1.036, 8.199, 21.612], [4.699, 4.16, 20.196], [9.926, 8.462, 25.736], [2.922, 8.464, 25.73], [8.172, 1.918, 25.352], [2.92, 3.216, 25.722], [8.072, 4.088, 20.223], [6.205, 1.661, 16.808], [9.921, 3.214, 25.727], [4.671, 0.445, 23.963], [6.676, 1.745, 21.608], [3.105, 8.073, 18.059], [2.881, 7.062, 21.818], [2.929, 4.314, 22.127], [4.728, 2.872, 21.658], [2.84, 3.211, 18.19], [4.674, 5.698, 23.958], [8.268, 7.345, 16.968], [6.419, 3.215, 25.718], [9.862, 6.984, 21.777], [2.92, 9.832, 24.256], [2.887, 5.529, 20.425], [2.927, 6.021, 25.775], [2.803, 1.74, 21.786], [8.174, 0.442, 23.967], [1.276, 9.572, 19.998], [6.416, 6.973, 21.812], [2.868, 9.548, 22.139], [2.921, 0.775, 25.778], [7.839, 2.84, 16.808], [1.17, 0.443, 23.969], [4.669, 3.172, 23.763], [6.421, 9.833, 24.255], [10.014, 1.827, 21.446], [6.423, 6.022, 25.774], [1.103, 6.52, 20.077], [8.178, 3.166, 23.765], [8.174, 5.695, 23.963], [8.196, 8.193, 21.602], [3.036, 0.23, 20.453], [4.67, 1.921, 25.348], [4.675, 7.168, 25.353], [9.922, 6.02, 25.779], [9.923, 4.581, 24.251], [6.373, 4.266, 22.149], [1.174, 7.166, 25.358], [10.104, 1.821, 18.548], [6.424, 8.464, 25.727], [4.653, 6.684, 20.012], [4.673, 8.42, 23.771], [6.419, 0.775, 25.776], [1.164, 2.906, 21.685], [8.151, 6.636, 20.004], [4.674, 9.072, 12.893], [2.658, 8.122, 16.3], [6.652, 7.442, 12.569], [6.397, 5.112, 13.243], [0.392, 6.234, 14.025], [3.753, 2.778, 14.227], [4.657, 1.467, 20.149], [0.958, 5.026, 15.366], [1.559, 9.835, 16.697], [1.062, 0.323, 14.947], [7.172, 5.46, 15.005], [5.341, 1.372, 14.778], [4.161, 6.84, 16.11], [5.821, 8.145, 18.045], [6.737, 0.653, 18.41], [7.786, 9.287, 19.905], [3.663, 1.908, 12.481], [7.91, 5.489, 16.793], [9.7, 4.39, 15.621], [4.711, 6.681, 17.915], [8.75, 3.019, 11.233], [1.298, 3.578, 16.948], [9.475, 9.738, 17.697], [7.624, 9.094, 17.773], [9.796, 5.527, 20.254], [4.617, 9.452, 20.222], [4.499, 2.601, 17.18], [9.773, 2.992, 17.172], [2.096, 3.99, 14.364], [5.464, 10.02, 14.52], [3.294, 5.213, 18.333], [2.263, 1.304, 18.829], [3.952, 9.311, 15.405], [6.289, 0.174, 20.371], [1.533, 6.544, 16.334], [9.514, 4.642, 18.15], [6.56, 10.098, 16.119], [4.912, 4.28, 14.296]]}, "structure_after_r2SCAN": {"cell_angstrom": [10.5, 10.5, 31.0], "elements": "O O O Si O O Si O O Si Si Si O O Si Si O Si O Si O Si Si Si O O Si O Si O O O Si Si O O Si O O Si O O Si O O O O O O O O O O Si O Si Si O O Si O O O O O O O O Si O O O O O O O Hf Hf Hf Hf Hf Hf O Hf O Hf O O O O Hf O Hf O O O Hf O O Hf O O O O O O Hf Hf O O O O Hf Hf O O O O O O O O O O Hf O O O O O Hf Hf Hf Hf O Hf O Hf O O O O O Hf O O Ta O Zr O Zr O Ta O Ta O O O O O O O Zr O Ta O O O Zr Zr O O Ta O Ta O O O Zr O O O O", "tags": "100100001000001110111101111100100010100001000010111100110001100001110101211222212111111212221122221122111111212121212111212221212211222212121221111111111111111111111111111111111111111", "positions_angstrom": [[0.974, 8.488, 14.506], [1.394, 6.51, 7.476], [8.62, 4.161, 5.218], [0.611, 6.528, 10.9], [8.257, 10.079, 8.758], [5.277, 7.773, 5.69], [3.845, 8.242, 6.258], [9.301, 0.424, 6.657], [5.064, 8.185, 10.34], [4.896, 7.31, 8.969], [1.675, 0.043, 8.844], [8.517, 4.153, 8.346], [9.757, 8.275, 7.39], [2.667, 0.768, 7.807], [8.414, 10.287, 10.39], [7.17, 2.41, 11.068], [6.314, 3.151, 12.208], [6.628, 7.547, 6.544], [4.413, 5.848, 9.489], [0.832, 0.713, 11.409], [3.948, 2.03, 9.873], [7.727, 8.542, 12.723], [4.367, 3.67, 6.261], [5.085, 7.792, 11.919], [9.852, 0.331, 10.891], [-0.015, 5.076, 11.231], [8.932, 4.579, 11.188], [6.922, 9.697, 13.503], [2.022, 5.938, 6.093], [6.277, 7.185, 8.111], [8.155, 8.896, 11.207], [3.202, 4.806, 6.127], [3.911, 0.792, 6.796], [8.727, 9.536, 7.308], [6.466, 2.727, 9.609], [3.847, 7.892, 7.862], [-0.016, 7.574, 13.573], [3.892, 2.138, 5.838], [4.679, 3.568, 7.85], [0.535, 7.675, 8.196], [0.061, 2.708, 6.387], [8.093, 5.276, 12.337], [7.195, 4.681, 5.889], [7.486, 8.92, 6.476], [1.434, 8.998, 8.44], [0.747, 5.16, 5.376], [8.957, 8.114, 13.669], [3.81, 9.864, 6.016], [10.443, 7.102, 9.566], [7.293, 0.792, 10.995], [4.457, 6.252, 12.059], [1.424, 2.227, 11.142], [7.202, 4.192, 7.427], [10.064, 4.243, 6.038], [5.942, 5.078, 18.01], [3.542, 5.594, 10.826], [5.148, 2.332, 8.779], [7.341, 6.294, 5.828], [0.371, 0.977, 8.643], [3.052, 2.494, 11.136], [1.915, 10.415, 10.453], [2.702, 7.331, 5.504], [9.688, 4.899, 7.489], [8.979, 2.593, 8.463], [5.714, 4.137, 5.411], [0.414, 7.659, 12.03], [3.255, 4.1, 11.217], [8.331, 4.957, 9.714], [9.943, 1.676, 7.511], [2.203, 6.437, 10.684], [5.21, 1.019, 7.792], [0.817, 0.338, 12.998], [9.59, 0.277, 25.677], [9.7, 3.884, 21.918], [9.566, 8.956, 22.02], [0.841, 2.67, 23.661], [2.594, 4.087, 24.142], [0.841, 1.425, 25.249], [7.847, 6.669, 25.252], [0.289, -0.318, 18.3], [6.093, 4.088, 24.142], [8.032, 2.409, 21.61], [6.101, 9.052, 22.036], [6.126, 4.994, 20.308], [2.34, 1.127, 15.204], [4.344, 7.623, 21.592], [1.319, 3.417, 19.824], [7.852, 7.919, 23.67], [10.095, 1.162, 15.683], [0.843, 5.198, 23.862], [9.594, 9.333, 24.155], [0.845, 7.919, 23.669], [0.714, 7.746, 21.504], [4.347, 3.716, 20.066], [9.597, 7.966, 25.632], [2.592, 7.968, 25.625], [7.842, 1.422, 25.247], [2.591, 2.72, 25.617], [7.747, 3.654, 20.113], [5.953, 1.363, 16.795], [9.592, 2.718, 25.622], [4.342, -0.051, 23.858], [6.364, 1.299, 21.52], [2.841, 7.746, 17.979], [2.572, 6.601, 21.729], [2.612, 3.853, 22.017], [4.382, 2.442, 21.552], [2.538, 2.843, 18.103], [4.344, 5.202, 23.854], [8.042, 6.997, 16.994], [6.09, 2.719, 25.613], [9.54, 6.518, 21.684], [2.591, 9.336, 24.151], [2.564, 5.11, 20.325], [2.597, 5.525, 25.67], [2.447, 1.279, 21.682], [7.845, -0.054, 23.863], [0.949, 9.155, 19.893], [6.09, 6.51, 21.71], [2.546, 9.081, 22.024], [2.592, 0.279, 25.673], [7.567, 2.537, 16.731], [0.84, -0.053, 23.864], [4.34, 2.675, 23.659], [6.092, 9.336, 24.15], [9.688, 1.38, 21.298], [6.094, 5.525, 25.67], [0.785, 6.117, 19.986], [7.848, 2.67, 23.661], [7.845, 5.198, 23.858], [7.878, 7.731, 21.499], [2.721, -0.219, 20.356], [4.341, 1.425, 25.243], [4.346, 6.672, 25.248], [9.593, 5.523, 25.674], [9.594, 4.085, 24.147], [6.025, 3.81, 22.027], [0.844, 6.67, 25.253], [9.815, 1.483, 18.428], [6.095, 7.967, 25.622], [4.338, 6.272, 19.902], [4.344, 7.924, 23.666], [6.09, 0.279, 25.671], [0.83, 2.459, 21.575], [7.829, 6.199, 19.911], [4.479, 8.918, 12.862], [2.416, 7.847, 16.211], [6.556, 7.367, 12.547], [6.267, 4.97, 13.187], [0.09, 6.024, 13.984], [3.571, 2.649, 14.304], [4.335, 1.023, 20.083], [0.667, 4.803, 15.318], [1.324, 9.572, 16.657], [0.911, 0.098, 14.915], [6.967, 5.274, 14.97], [5.116, 1.163, 14.78], [3.847, 6.516, 16.005], [5.552, 7.759, 17.91], [6.444, 0.312, 18.376], [7.49, 8.868, 19.812], [3.569, 1.854, 12.518], [7.666, 5.155, 16.772], [9.421, 4.11, 15.545], [4.406, 6.325, 17.817], [8.71, 2.965, 11.231], [1.009, 3.269, 16.859], [9.183, 9.444, 17.54], [7.361, 8.754, 17.709], [9.481, 5.088, 20.155], [4.308, 9.011, 20.119], [4.228, 2.321, 17.087], [9.524, 2.65, 17.05], [1.902, 3.852, 14.344], [5.246, 9.821, 14.488], [2.976, 4.843, 18.223], [1.965, 0.922, 18.75], [3.733, 9.069, 15.366], [5.968, -0.261, 20.297], [1.215, 6.301, 16.303], [9.244, 4.295, 18.076], [6.324, 9.816, 16.076], [4.729, 4.141, 14.193]]}, "run_times": ["melt and quench of 2 cells with the learned potential PET-MAD, 64 runs (183 atoms): 2,191 to 5,471 s each on 4 vCPUs (AMD EPYC, Intel Xeon).", "r²SCAN relaxation, 128 runs (183 atoms): 156 to 1,100 s each on 16 vCPUs (AMD EPYC, Intel Xeon).", "HSE06 single point, 4 runs (183 atoms): 549 to 808 s each on 16 vCPUs (AMD EPYC)."]}